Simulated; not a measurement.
{"formula": "Fe2B", "space_group": "I4/mcm", "property": "relaxed structure and ground state", "method": {"name": "r²SCAN", "program": "ABINIT 10.8.3", "in_general": "The crystal is relaxed with density functional theory in ABINIT, a plane-wave PAW code, using r²SCAN, a meta-GGA functional, with spin. DFT starts from a learned potential's guess (PET-MAD or PET-OMat) where that lies near the starting structure, and from the starting structure too where the guess goes far. A few collinear magnetic orders are tried wherever a moment survives, and the relaxation keeps the starting symmetry unless such an order lowers it. All this is at 0 K, for perfectly ordered crystals, without zero-point energy, spin–orbit coupling, a Hubbard U or long-range dispersion forces. ABINIT's PAW files are the JTH set, which was made with PBE.", "caveats": ["In our tests r²SCAN made most magnetic metals' net moments too large, a few by over half. A weak moment can be several times too large, and even a large one may not be real.", "r²SCAN puts the magnetic metals Cr, Fe and Co too low in energy beside many of their compounds, so one that has been made can seem unstable, most of all where that element is among its competing phases. In our tests, the formation energies of CoSb, Co₂P, Zr₂Co, HfCo₂, FeGe, FeSi and Cr₃Si lay about 0.1 to 0.2 eV per atom above measured ones, but those of Pt's alloys with Cr or Fe (CrPt₃, FePt, FePt₃ and Fe₃Pt) lay about as far below."]}, "notes": ["r²SCAN puts the magnetic metals Cr, Fe and Co too low in energy beside many of their compounds, so one that has been made can seem unstable, most of all where that element is among its competing phases. In our tests, the formation energies of CoSb, Co₂P, Zr₂Co, HfCo₂, FeGe, FeSi and Cr₃Si lay about 0.1 to 0.2 eV per atom above measured ones, but those of Pt's alloys with Cr or Fe (CrPt₃, FePt, FePt₃ and Fe₃Pt) lay about as far below.", "In our tests r²SCAN made most magnetic metals' net moments too large, a few by over half. A weak moment can be several times too large, and even a large one may not be real."], "structure": {"cell": {"a": 5.093, "c": 4.237}, "sites": [["Fe", "8h", 0.1672, 0.6672, 0], ["B", "4a", 0, 0, 0.25]], "relaxed_in": "r²SCAN", "starting_structure": "a measured one from the Crystallography Open Database", "before_relaxation": {"space_group": "I4/mcm", "cell": {"a": 5.109, "c": 4.249}, "sites": [["Fe", "8h", 0.1661, 0.6661, 0], ["B", "4a", 0, 0, 0.25]]}}, "values": {"volume_Å3_per_atom": 9.16, "density_g_per_cm3": 7.4, "formation_energy_eV_per_atom": -0.249, "band_gap_eV": 0.0, "magnetic_order": "ferromagnetic", "net_spin_moment_μB_per_formula_unit": 4.67, "largest_atomic_spin_moment_μB": 2.46}, "measured": ["Measured at an unlisted temperature: a = 5.109 Å and c = 4.249 Å (Anisotropy in single-crystal refractory compounds, Proceedings of an international symposium 1, 3, 1968; COD 1511153). The relaxed volume is 0.9% smaller. In the measured cell, the relaxed fractional coordinates put every atom within 0.01 Å of its measured place."], "notes_on_the_results": {"notes": ["Relaxed Fe₂B: space group I4/mcm, 6 atoms in the primitive cell, 9.16 Å³ per atom, 7.40 g/cm³", "Neighbours: Fe has 4 B at 2.17 Å and 11 Fe at 2.41 to 2.72 Å. B has 2 B at 2.12 Å and 8 Fe at 2.17 Å.", "Formation energy: −0.249 eV per atom, from ferromagnetic bcc Fe (space group Im-3m) and α-rhombohedral B (space group R-3m).", "Magnetism: ferromagnetic, with a net moment of 4.67 μB per formula unit (μ₀M = 1.980 T). The moments within atomic spheres, whose radii are about 0.4 of each atom's shortest bond and so grow with it, are Fe 2.46, B −0.18 μB.", "This is the lowest state found from nine collinear starts (one more did not converge). On the structure relaxed from parallel spins, rougher runs with fewer k-points give the states these energies in meV per Fe, by the share of Fe–Fe pairs that are opposed: parallel, 0; none at 2.41 Å, half at 2.43 Å, half at 2.68 Å and none at 2.72 Å, +182; all at 2.41 Å, none at 2.43 Å, half at 2.68 Å and half at 2.72 Å, +246; none at 2.41 Å, none at 2.43 Å, all at 2.68 Å and all at 2.72 Å, +270. With each relaxed and with the full k-points, the best other state lies 164 meV per Fe higher. The list leaves out further states, from +344 up.", "Band gap (r²SCAN): none, so it is a metal. The density of states at the Fermi level, averaged over about 0.1 eV, is 0.51 per eV per atom. Its spin polarisation is 58%, in favour of the minority spin."]}, "run_times": {"this_calculation": ["ABINIT, r²SCAN single point, 12 runs: from 57 s (6 atoms, 8×8×8 k-mesh, light settings) to 2.5 h (12 atoms, 256 k-points, spin-polarised, light settings) on 16 vCPUs, summing to 11 h.", "The learned potential PET-OMat, finite-difference Hessian to precondition DFT's relaxation, 4 runs: from 7 s (12 atoms) to 12 s (6 atoms) on 4 vCPUs, summing to 38 s.", "ABINIT, r²SCAN relaxation, 4 runs (spin-polarised): from 4.3 min (6 atoms, 7×7×7 k-mesh, 3 steps) to 80 min (12 atoms, 480 k-points, 2 steps) on 16 vCPUs, summing to 2.4 h.", "ABINIT, r²SCAN single point, with its SCF unconverged, 2 runs (6 atoms, 8×8×8 k-mesh, spin-polarised, light settings): 95 to 99 min each on 16 vCPUs.", "ABINIT, check of an input that wasn't run, unfinished: 3 s on 16 vCPUs (Intel Xeon).", "ABINIT, r²SCAN single point with band energies (6 atoms, 768 k-points, bands at 216 k-points, spin-polarised): 5.5 min on 16 vCPUs (AMD EPYC).", "Together these used 262 vCPU-hours."]}}